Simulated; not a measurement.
{"formula": "Ca2Pt4ZnSi3", "space_group": "P-4m2", "property": "plasma frequency and Fermi velocity", "method": {"name": "r²SCAN", "program": "The DFT code and BoltzTraP2 26.3.1", "known_error": "In our tests on 28 metals, its plasma frequencies missed the measured ones by 13% in the median and were mostly too high, most of all in the magnets Fe and FeSn, at 1.7 and 2.6 times the measured."}, "notes": ["BoltzTraP2 interpolated the bands from 720 irreducible k-points. The sums over the Fermi surface are at 300 K, without spin–orbit coupling. The plasma frequency is Drude's, unscreened. All electrons are taken to have one mean free path λ, which isn't calculated. Correlations that make electrons heavier are left out."], "structure": {"cell": {"a": 4.222, "c": 9.899}, "sites": [["Ca", "2g", 0, 0.5, 0.2533], ["Pt", "1a", 0, 0, 0], ["Pt", "1b", 0.5, 0.5, 0], ["Pt", "2g", 0, 0.5, 0.6346], ["Zn", "1c", 0.5, 0.5, 0.5], ["Si", "1d", 0, 0, 0.5], ["Si", "2g", 0, 0.5, 0.8723]], "relaxed_in": "r²SCAN", "starting_structure": "a calculated one from the Alexandria database"}, "values": {"plasma_frequency_eV": 4.66, "rms_fermi_velocity_1e5_m_per_s": 5.65, "resistivity_times_mean_free_path_1e-16_ohm_m2": 13.3, "lowest_plasma_frequency_eV": 3.5, "highest_plasma_frequency_eV": 5.14, "resistivity_times_mean_free_path_along_best_axis_1e-16_ohm_m2": 10.7, "resistivity_times_mean_free_path_along_worst_axis_1e-16_ohm_m2": 25.8}, "ground_state": {"method": "r²SCAN", "program": "dft", "energy_above_hull_meV_per_atom": 0, "magnetic_order": "none"}, "notes_on_the_results": {"notes": ["The plasma frequency is 5.14 eV in the ab plane and 3.50 along c, with a root mean square of 4.66. On their own k-mesh, these sums have 0.46 states per eV and atom at the Fermi level.", "The resistivity times λ is 10.7 × 10⁻¹⁶ Ω m² in the ab plane and 25.8 along c, with a harmonic mean of 13.3."]}, "run_times": {"this_property": ["r²SCAN single point with band energies (10 atoms, 256 k-points, bands at 56 k-points): 18 s on 4 vCPUs (AMD EPYC).", "r²SCAN single point with band energies, 6 runs (10 atoms, 256 k-points): from 17 s (bands at 126 k-points) to 40 s (bands at 720 k-points) on 16 vCPUs, summing to 2.9 min.", "BoltzTraP2, band interpolation and Boltzmann transport, 4 runs (10 atoms, 8 bands): from 6 s (56 irreducible k-points) to 13 s (720 irreducible k-points) on 4 vCPUs (AMD EPYC), summing to 35 s.", "Together these used 50 vCPU-minutes."]}}